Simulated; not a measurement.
{"material": "amorphous Si₅₇B₄₃ at 2.336 g/cm³", "family": "covalent amorphous films", "design": {"base": "Si", "second": "B", "second_percent": 43, "third": null, "third_percent": 0, "fourth": null, "fourth_percent": 0, "packing": 99}, "nominal_atomic_percent": {"B": 43.0, "Si": 57.0}, "method": "One cell of this glass, which learned potentials quenched from the melt and DFT then relaxed. One cell's values scatter about the glass's. Springs hindered gas molecules from forming while it was hot, and where there is Si they also hinder any O from bonding to C or H. The density is an input. So fast a quench leaves far more dangling bonds than a real film has, and the composition may really crystallise or unmix. VASP then calculated the cells in r²SCAN+rVV10 at one k-point, without spin. A cell counts as relaxed if no force is over 0.15 eV/Å. A learned potential proposes how the ions follow a strain or a field, and directions in which it slides are pinned. That can leave one cell's modulus a fifth too high. The moduli are Voigt's averages, an upper bound. Neighbours are counted within 0.4 Å of the sum of their covalent radii but not across four-membered rings, and their means are over the atoms other than hydrogen. The mean bond length averages each kind of bond's median, and leaves out bonds to hydrogen. The formation energy is from the elements' crystals and molecules, whose runs had their own cutoff and k-meshes, with no correction. The electrons' responses are plain r²SCAN's. The spectrum is of independent electrons on a finer mesh, with the empty bands raised by HSE06's shift. The index is at 633 nm, from ε∞ in a finite field, with that spectrum's dispersion. A defect's absorption can pull a cell's index below √ε∞.", "check_against_measurements": {"summary": "Against measurements on deposited films, at their measured densities, this method's mean error, and its root-mean-square error in a change, were: Young's modulus 15% high and 31% (9 cases, and 4 with no value); index 31% high and 76% (10 cases, and 7 with no value); dielectric constant κ 4% low and 23% (13 cases, and 1 with no value). Over amorphous materials of all sorts, they were 1% high and 2% for 50 bond lengths, and 1% high and 13% for 53 coordination numbers. The index did no better than predicting no change. No formation energy or thermal conductivity was compared.", "properties": {"Young's modulus": {"bar": "missed, with an error in a change of 31%, against a bar of 22% and 143% for predicting no change", "least_change_taken_as_resolved": "37%"}, "dielectric constant κ": {"bar": "missed, with an error in a change of 23%, against a bar of 15% and 40% for predicting no change", "least_change_taken_as_resolved": "27%"}, "mean bond length": {"bar": "missed, with an error in a change of 2.7% among films, against a bar of 2% and 22% for predicting no change", "least_change_taken_as_resolved": "4%"}, "mean coordination number": {"bar": "missed, with an error in a change of 13% (15% among films), against a bar of 10% and 69% for predicting no change", "least_change_taken_as_resolved": "17%"}}, "failed": {"refractive index": "an error in a change of 76%, against a bar of 3.5% and 18% for predicting no change"}}, "atoms_in_the_cell": {"B": 44, "Si": 58}, "density_g_per_cm3": 2.336, "youngs_modulus_gpa": 134.518, "mean_coordination": 4.471, "mean_bond_length_angstrom": 2.083, "formation_energy_ev_per_atom": 0.342, "pressure_gpa": -3.781, "bulk_modulus_gpa": 88.751, "shear_modulus_gpa": 53.92, "failures": [], "structure_from_the_learned_potential": {"cubic_cell_side_angstrom": 11.437, "positions_angstrom": {"B": [[6.889, 1.402, 1.955], [2.888, 8.936, 5.231], [3.994, 1.206, 3.216], [4.559, 3.666, 8.935], [2.276, 9.69, 6.762], [9.27, 2.507, 10.274], [9.053, 4.898, 7.754], [8.299, 7.519, 8.816], [8.416, 10.725, 10.945], [2.965, 8.859, 8.16], [3.382, 10.567, 7.872], [2.06, 4.941, 9.977], [4.062, 7.618, 5.591], [3.617, 2.628, 6.379], [5.617, 8.373, 5.995], [5.056, 2.756, 7.455], [6.677, 9.329, 2.039], [9.543, 6.621, 7.889], [0.81, 1.57, 2.452], [9.758, 6.953, 9.64], [1.328, 6.686, 6.902], [2.883, 4.064, 8.807], [4.57, 9.231, 4.877], [5.507, 1.623, 2.801], [8.917, 3.527, 0.261], [10.607, 9.177, 5.64], [8.759, 10.711, 9.309], [2.255, 3.324, 7.336], [9.677, 1.744, 0.259], [5.948, 9.294, 7.494], [10.289, 5.485, 8.942], [3.127, 8.273, 0.09], [5.102, 10.816, 7.494], [4.969, 3.849, 6.005], [3.75, 10.597, 5.959], [2.321, 9.069, 1.463], [9.471, 0.017, 0.654], [2.579, 7.891, 6.659], [11.083, 2.301, 10.723], [4.598, 9.445, 8.6], [3.477, 2.473, 8.195], [6.671, 2.889, 2.959], [5.612, 10.142, 5.965], [2.447, 1.157, 2.736]], "Si": [[1.613, 4.788, 6.142], [8.689, 3.574, 6.239], [0.832, 0.583, 4.296], [7.44, 6.086, 7.71], [0.286, 10.232, 6.894], [6.201, 1.406, 0.027], [8.412, 1.205, 6.437], [5.227, 5.072, 7.694], [10.762, 10.504, 9.036], [10.875, 0.906, 6.224], [6.968, 9.305, 0.028], [10.848, 7.339, 6.447], [10.182, 4.666, 1.37], [4.729, 9.258, 10.613], [0.739, 0.704, 9.966], [8.882, 6.135, 2.822], [7.842, 1.113, 9.694], [0.948, 3.847, 11.269], [8.001, 7.021, 10.808], [1.067, 6.481, 3.349], [10.197, 3.532, 8.884], [2.427, 4.707, 3.906], [8.671, 9.23, 5.884], [11.335, 9.857, 3.91], [0.374, 8.686, 0.837], [3.222, 0.977, 5.115], [7.873, 9.325, 8.133], [6.771, 5.827, 3.946], [10.518, 6.143, 4.507], [4.371, 5.612, 4.903], [4.985, 9.665, 2.922], [8.352, 8.255, 1.885], [0.557, 6.279, 1.11], [10.031, 9.919, 1.898], [6.108, 4.634, 2.045], [6.298, 1.135, 7.803], [1.856, 8.671, 3.453], [0.839, 6.035, 8.764], [7.256, 7.354, 5.638], [6.69, 3.661, 4.872], [2.044, 8.243, 9.812], [5.39, 3.54, 10.734], [3.301, 10.897, 1.704], [10.776, 2.903, 2.995], [2.972, 0.705, 9.148], [2.741, 6.179, 0.044], [7.301, 10.99, 5.125], [4.033, 4.405, 1.033], [8.561, 2.546, 2.034], [2.208, 3.175, 2.017], [7.304, 4.769, 0.008], [4.284, 0.099, 11.088], [7.213, 11.088, 2.817], [11.147, 8.393, 10.04], [10.736, 3.881, 5.144], [0.31, 2.814, 7.238], [4.551, 7.547, 7.612], [0.007, 0.783, 0.761]]}}, "structure_relaxed_by_dft": {"cubic_cell_side_angstrom": 11.437, "positions_angstrom": {"B": [[6.812, 1.413, 1.982], [2.85, 8.878, 5.254], [3.969, 1.299, 3.237], [4.545, 3.671, 8.945], [2.25, 9.649, 6.795], [9.26, 2.532, 10.255], [9.105, 4.915, 7.739], [8.285, 7.536, 8.82], [8.334, 10.81, 10.997], [2.974, 8.811, 8.178], [3.374, 10.547, 7.878], [2.044, 4.962, 10.002], [4.06, 7.58, 5.586], [3.617, 2.62, 6.402], [5.617, 8.353, 5.968], [5.064, 2.731, 7.455], [6.648, 9.297, 2.024], [9.536, 6.667, 7.893], [0.761, 1.603, 2.449], [9.764, 6.953, 9.641], [1.256, 6.667, 6.919], [2.85, 4.057, 8.797], [4.513, 9.204, 4.862], [5.461, 1.807, 2.871], [8.925, 3.513, 0.3], [10.584, 9.2, 5.596], [8.745, 10.698, 9.316], [2.239, 3.317, 7.341], [9.685, 1.763, 0.223], [5.957, 9.287, 7.461], [10.259, 5.46, 8.9], [3.181, 8.289, 0.108], [5.091, 10.799, 7.481], [4.971, 3.871, 6.047], [3.727, 10.579, 5.974], [2.583, 9.098, 1.603], [9.421, 0.06, 0.692], [2.53, 7.845, 6.666], [11.076, 2.286, 10.682], [4.605, 9.434, 8.58], [3.472, 2.472, 8.206], [6.674, 2.964, 3.012], [5.579, 10.136, 5.915], [2.395, 1.221, 2.839]], "Si": [[1.569, 4.778, 6.151], [8.683, 3.517, 6.272], [0.79, 0.559, 4.307], [7.467, 6.107, 7.595], [0.279, 10.169, 6.9], [6.198, 1.427, 0.041], [8.428, 1.154, 6.435], [5.275, 5.079, 7.728], [10.728, 10.553, 9.028], [10.862, 0.841, 6.274], [6.943, 9.354, 11.429], [10.803, 7.364, 6.411], [10.247, 4.674, 1.353], [4.747, 9.295, 10.588], [0.74, 0.665, 9.987], [8.935, 6.135, 2.793], [7.826, 1.123, 9.725], [0.905, 3.859, 11.288], [8.037, 6.989, 10.802], [1.046, 6.466, 3.369], [10.232, 3.51, 8.859], [2.416, 4.715, 3.881], [8.67, 9.294, 5.894], [11.362, 9.822, 3.857], [0.637, 8.75, 0.815], [3.212, 0.983, 5.132], [7.859, 9.339, 8.114], [6.871, 5.813, 3.944], [10.506, 6.133, 4.513], [4.375, 5.51, 4.909], [4.845, 9.504, 2.854], [8.348, 8.2, 1.741], [0.623, 6.308, 1.116], [10.063, 9.901, 1.807], [6.101, 4.683, 2.027], [6.306, 1.112, 7.839], [1.855, 8.621, 3.476], [0.837, 5.951, 8.763], [7.295, 7.404, 5.574], [6.715, 3.712, 4.954], [2.053, 8.175, 9.857], [5.417, 3.569, 10.714], [3.352, 11.027, 1.738], [10.74, 2.954, 3.022], [2.961, 0.697, 9.152], [2.789, 6.176, 0.066], [7.298, 11.014, 5.076], [4.065, 4.404, 1.016], [8.532, 2.526, 2.079], [2.165, 3.241, 1.983], [7.315, 4.754, 11.432], [4.29, 0.117, 11.084], [7.262, 11.076, 2.762], [11.16, 8.39, 10.001], [10.745, 3.872, 5.173], [0.314, 2.739, 7.246], [4.553, 7.52, 7.613], [11.433, 0.768, 0.772]]}}, "run_times": ["melt and quenches on learned NEPs in LAMMPS, and an anneal on PET-MAD-S 1.6, 6 runs (98 to 102 atoms): 2,373 to 3,679 s each on 4 vCPUs (Intel Xeon).", "r²SCAN+rVV10 relaxation in VASP, 6 runs (98 to 102 atoms): 322 to 1,120 s each on 16 vCPUs (AMD EPYC, Intel Xeon).", "a step, with no result, 4 runs: 46 to 5,158 s each on 16 vCPUs (AMD EPYC, Intel Xeon).", "r²SCAN+rVV10 elastic constants in VASP, 6 runs (98 to 102 atoms): 464 to 851 s each on 16 vCPUs (AMD EPYC, Intel Xeon).", "HSE06 levels in VASP, 4 runs (98 to 102 atoms): 72 to 118 s each on 16 vCPUs (AMD EPYC).", "r²SCAN optical spectrum in VASP, 4 runs (98 to 102 atoms): 260 to 449 s each on 16 vCPUs (AMD EPYC)."]}